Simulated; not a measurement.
{"formula": "LaY3O6", "space_group": "Ia-3", "property": "core-level shift in X-ray photoemission", "of": {"line": "O 1s", "reference": "IrO₂, in space group 136"}, "method": {"name": "r²SCAN without spin–orbit coupling, with a core electron taken out of one atom in a supercell of 40 atoms, and the valence electrons relaxed (ΔSCF). Our own script subtracts the reference crystal's result", "program": "VASP 6.6.1, with our DFT code and pydefect 0.10.1 for a charged supercell's images", "known_error": "In our tests on 16 lines of oxides with a gap, 11 shifts were 0.4 to 1.5 eV above the measured ones, by 1.1 on average, and the others, which were Ti's and those of the narrow-gap Bi₂O₂Se, were up to 0.8 below them."}, "notes": ["The hole leaves the supercell charged. The screening part includes a correction of +0.63 eV for its periodic images, with the electrons' permittivity of 3.8 that our DFT code gives in r²SCAN.", "Counted from the valence band's top, as the known error's measurements of such crystals are too, a shift tells as much of that top as of the atom's charge. Counted from the Fermi level, as most spectra are, the line would lie higher by up to that top's real distance from the conduction band. The top is r²SCAN's, whose error differs between kinds of state, so a small shift between two crystals with unlike tops may be the functional's.", "A positive shift is a higher binding energy than the reference's. The initial-state part is from the level's depth in the ground state, and the screening part is positive where the hole is screened less well than in the reference. Satellites, vibrations and surfaces are left out.", "The level's depth is from the crystal's own cell, and the screening part from two runs of the supercell with the same settings, with the hole and without. There the hole's atom is a species of its own, and the others may have softer PAW files.", "The reference was calculated at its measured structure.", "The remaining notes are on the crystal's structure and ground state.", "The gap in r²SCAN is typically 20 to 30% too narrow, by our tests."], "values": {"binding_energy_from_the_valence_band_top_eV": 527.47, "binding_energy_shift_eV": -2.53, "initial_state_part_eV": -4.09, "screening_part_eV": 1.57, "counted_from": "the valence band's top", "reference_counted_from": "the Fermi level"}, "structure": {"cell": {"a": 10.801}, "sites": [["La", "8a", 0, 0, 0], ["Y", "24d", 0.2787, 0, 0.25], ["O", "48e", 0.1046, 0.1466, 0.6312]], "relaxed_in": "r²SCAN", "starting_structure": "an ordered model of a disordered alloy, made by putting other elements into a structure from the Materials Project or the Crystallography Open Database and relaxing it with the learned potential PET-OMat"}, "ground_state": {"method": "r²SCAN", "program": "our DFT code", "energy_above_hull_meV_per_atom": 26, "magnetic_order": "none"}, "run_times": {"this_property": ["Our DFT code, r²SCAN DFPT permittivity and Born charges with their ground state (40 atoms, 3×3×3 k-mesh, further k-points of its own for the field's response): 27 s on 16 vCPUs (AMD EPYC).", "pydefect, image-charge correction: 2 s on 4 vCPUs (AMD EPYC).", "Its runs, timed or not, include those on its reference."]}}